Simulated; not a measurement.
{"formula": "Mn2FeSbO6", "space_group": "P2_1/c", "property": "dielectric response", "method": {"name": "r²SCAN+U (U = 1.7 eV on Mn and 2.5 eV on Fe) finite displacements for the vibrations and the Born charges, by forces and Berry phases, and HSE06 perturbation theory for the electronic permittivity, at 0 K, in its magnetic order and averaged over that order's domains", "program": "dft", "known_error": "In our tests of this method on magnetic insulators in which HSE06 gave a value, most of them with a U, the electronic permittivity was typically 5% from the measured one (12 crystals, whose mean errors reached 10%), and the static one typically 7% (15, many measured at room temperature, whose mean errors reached 21%)."}, "notes": ["The indices and the reflectance, at normal incidence, hold well below the gap and above the vibrations, and the polarisability is by Clausius and Mossotti's relation. A single permittivity is a mean over directions, and the single index and the reflectance follow from the mean electronic permittivity. The principal indices are listed lowest first, and the birefringence is their spread.", "Tensors have x along a and y in the plane of a and b, and a Born tensor is that of the atom at its site's listed position, with a row for each direction of the field. An element's sites are numbered in the structure's order.", "The listed frequencies are harmonic, at Γ and transverse, with each degenerate set given once. Stability away from Γ wasn't calculated.", "The values leave out spin–orbit coupling.", "The remaining notes are on the crystal's structure and ground state.", "A real form can lie above another if it is made at high pressure or temperature. DFT can also misrank two forms, as r²SCAN puts rutile above anatase, and hcp Co above bcc.", "In our tests on oxides, the gap in r²SCAN with a U missed measured ones by 0.5 eV on average, and was about as often too wide as too narrow.", "r²SCAN+U can choose the wrong magnetic order, or give one to a crystal that really has none."], "caution": "Some of these results are doubtful; see the notes after them.", "structure": {"cell": {"a": 5.24, "b": 5.396, "c": 9.255, "beta": 124.11}, "sites": [["Mn", "4e", 0.2337, 0.0491, 0.7464], ["Fe", "2a", 0, 0, 0], ["Sb", "2d", 0.5, 0, 0.5], ["O", "4e", 0.128, 0.19, 0.4398], ["O", "4e", 0.2478, 0.6946, 0.4322], ["O", "4e", 0.3766, 0.0581, 0.2552]], "relaxed_in": "r²SCAN+U (U = 1.7 eV on Mn and 2.5 eV on Fe)", "starting_structure": "a calculated one from the Materials Project"}, "values": {"static_permittivity": null, "electronic_permittivity": 4.76, "ionic_permittivity": null, "refractive_index": 2.18, "principal_refractive_indices": [2.16, 2.182, 2.204], "birefringence": 0.044, "reflectance_below_the_gap": 0.138, "electronic_polarisability_Å3_per_formula_unit": 14.4, "static_permittivity_tensor": null, "electronic_permittivity_tensor": [[4.72, 0, -0.05], [0, 4.86, 0], [-0.05, 0, 4.7]], "born_charges_e": [{"site": "Mn", "mean": 2.44, "tensor": [[2.49, 0.12, 0.01], [0.16, 2.45, -0.1], [-0.03, -0.03, 2.38]]}, {"site": "Fe", "mean": 4.1, "tensor": [[4.05, 0.39, -0.5], [-0.14, 4.32, 0.17], [0.17, 0.21, 3.92]]}, {"site": "Sb", "mean": 5.15, "tensor": [[5.16, 0.37, 0.56], [-0.47, 5.23, -0.18], [-0.46, -0.26, 5.07]]}, {"site": "O1", "mean": -2.4, "tensor": [[-2.51, 0.59, 0.02], [0.76, -2.78, -0.03], [0.1, -0.16, -1.92]]}, {"site": "O2", "mean": -2.35, "tensor": [[-2.52, -0.6, -0.01], [-0.59, -2.61, -0.02], [0.05, -0.09, -1.93]]}, {"site": "O3", "mean": -2.31, "tensor": [[-2.06, 0.07, -0.06], [0.24, -1.84, 0], [0.03, -0.01, -3.03]]}], "infrared_active_frequencies_cm-1": [46, 94, 123, 134, 151, 158, 162, 184, 195, 200, 210, 217, 245, 267, 271, 284, 297, 316, 324, 336, 380, 381, 391, 427, 441, 468, 520, 569, 582, 597, 606, 631, 644], "permittivity_that_each_adds": null, "other_optical_frequencies_cm-1": [127, 132, 156, 170, 174, 206, 210, 255, 264, 269, 311, 332, 400, 416, 443, 459, 466, 486, 521, 549, 550, 642, 707, 707], "highest_polar_longitudinal_frequency_cm-1": 734}, "ground_state": {"method": "r²SCAN+U", "program": "dft", "energy_above_hull_meV_per_atom": 40, "magnetic_order": "antiferromagnetic"}, "notes_on_the_results": {"notes": ["Perturbation theory here doesn't take r²SCAN with spin, so the electronic permittivity is HSE06's, on the same structure. The field's k-mesh was a little too coarse. So HSE06's response is corrected by half of the change that PBEsol+U shows from that mesh to a converged one, since HSE06's electronic permittivity changed by about that share in our tests. Uncorrected, the mean electronic permittivity is 4.71.", "The static permittivity is too unsure to count as a result. It rests on a polar vibration so soft, at 46 cm⁻¹, that a small error in the forces would change it by more than a fifth. As calculated, the static permittivity would be 20.5 along b, and from 19.6 to 117 in the plane of a and c, with a mean of 52.3. The polar vibrations' mean frequency, weighted by what each adds and taken over inverse squares, is only roughly 54 cm⁻¹.", "The lowest optical vibration's kinetic energy is 59% O, 21% Mn and 18% Sb, and the highest one's 100% O.", "The structure's symmetry forbids piezoelectricity.", "For comparison, the crystal was relaxed again and calculated wholly in PBEsol, with a U of 3.5 eV on Fe and 3.9 eV on Mn. Its volume there is 0.3% larger. That gives a mean electronic permittivity of 5.93 and no firm static one, with the lowest vibration at 22 cm⁻¹. That relaxation, and any run in PBEsol with phonons or Berry phases, count in this record's times, but not in its values.", "The remaining notes are on the crystal's structure and ground state.", "The crystal lies 40 meV per atom above another structure of this formula, one from the Materials Project in space group R3.", "In rougher runs, whose k-points may differ, another magnetic order has nearly the lowest one's energy, and a gap in r²SCAN+U that is about 0.3 eV narrower."]}, "run_times": {"this_property": ["r²SCAN+U finite-difference Γ-point phonons with their ground state (40 atoms, 36 k-points, spin-polarised): 2.1 h on 16 vCPUs (AMD EPYC).", "r²SCAN+U single point with Berry-phase polarisation, 61 runs (40 atoms, 4×4×4 k-mesh, spin-polarised): 4.3 to 11 min each on 16 vCPUs, summing to 7.0 h.", "HSE06 single point (40 atoms, 12 k-points, spin-polarised): 74 s on 16 vCPUs (AMD EPYC).", "HSE06 DFPT permittivity and Born charges with their ground state (40 atoms, 12 k-points, spin-polarised): 48 min on 32 vCPUs (AMD EPYC).", "PBEsol+U single point, 3 runs (40 atoms, spin-polarised): from 15 s (3×3×3 k-mesh) to 67 s (96 k-points) on 16 vCPUs (AMD EPYC), summing to 1.9 min.", "PBEsol+U single point with band energies, 4 runs (40 atoms, 96 k-points, spin-polarised): from 47 s (bands at 14 k-points) to 98 s (bands at 68 k-points) on 16 vCPUs, summing to 5.2 min.", "PBEsol+U DFPT permittivity and Born charges with their ground state (40 atoms, 12 k-points, spin-polarised): 6.1 min on 16 vCPUs (AMD EPYC).", "PBEsol+U DFPT permittivity and Born charges with their ground state (40 atoms, 36 k-points, 4×4×4 k-mesh for the field's response in a reduced basis, spin-polarised): 10 min on 32 vCPUs (AMD EPYC).", "PBEsol+U relaxation (40 atoms, 3×3×3 k-mesh, spin-polarised, 5 steps): 26 s on 16 vCPUs (AMD EPYC).", "PBEsol+U DFPT Γ-point phonons, permittivity and Born charges with their ground state (40 atoms, 36 k-points, 96-point k-mesh for the field's response in a reduced basis, spin-polarised): 2.6 h on 32 vCPUs (AMD EPYC).", "Together these used 265 vCPU-hours."]}}